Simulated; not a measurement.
{"formula": "CePt5Sb", "space_group": "P-1", "property": "magnetic moments under pressure", "method": {"name": "r²SCAN, from cells of slightly less and more volume with the shape and atoms relaxed, at 0 K", "program": "dft", "known_error": "In our tests of r²SCAN on three strongly magnetic metals, the net moment's fall with pressure was within 12% of the measured one in two of them, but three times too small in YFe₂, and in 29 crystals whose d ln m/d ln V was 1 or more, another meta-GGA found no magnetic order in half, and typically differed by a factor of two in the rest."}, "notes": ["The values leave out spin–orbit coupling.", "The remaining notes are on the crystal's structure and ground state.", "r²SCAN leaves the 4f electron of trivalent Ce at the Fermi level, which can make an insulator a metal. A partly filled 4f shell has several states in r²SCAN, and a calculation can end in one that is up to 0.1 eV per atom above the lowest.", "r²SCAN can give a metal moments that are too large, or that the real one lacks, and can choose the wrong order."], "caution": "Some of these results are doubtful; see the notes after them.", "structure": {"cell": {"a": 5.363, "b": 5.371, "c": 10.805, "alpha": 103.39, "beta": 90.86, "gamma": 119.68}, "sites": [["Ce", "1a", 0, 0, 0], ["Ce", "1f", 0.5, 0, 0.5], ["Pt", "2i", 0.0184, 0.1391, 0.721], ["Pt", "2i", 0.125, 0.6949, 0.7238], ["Pt", "2i", 0.1588, 0.3309, 0.498], ["Pt", "2i", 0.33, 0.6175, 0.9404], ["Pt", "2i", 0.4256, 0.4116, 0.2834], ["Sb", "2i", 0.3955, 0.7947, 0.1833]], "relaxed_in": "r²SCAN", "starting_structure": "a measured one from the Crystallography Open Database"}, "values": {"log_moment_slope_with_log_volume": null, "hydrostatic_bulk_modulus_GPa": 175}, "ground_state": {"method": "r²SCAN", "program": "dft", "energy_above_hull_meV_per_atom": 0, "magnetic_order": "antiferromagnetic", "kind_of_order_is_decided_in_this_method": false}, "notes_on_the_results": {"notes": ["With 2% less and more volume (steps of 0.02 in ln V), and the shape and atoms relaxed, in the same magnetic order, the pressure changes by +3.69 and −3.31 GPa, which is a bulk modulus of 175 GPa. Each 1% of volume changes a by 0.32%, b by 0.36% and c by 0.27%, and the angles too.", "The integral of the spin density's size, which is 0.13 μB per atom, changes by −2.95% when squeezed and by +3.24% when stretched, but some spins turn over, so no slope is given.", "Its elastic constants didn't settle whether the structure is mechanically stable, and these results are for it with its symmetry kept.", "The remaining notes are on the crystal's structure and ground state.", "The crystal's relaxation began in space group R-3 with 14 atoms in the primitive cell, and didn't keep that symmetry.", "The magnetic order is undecided, since the lowest states are too close to rank with confidence."]}, "run_times": {"this_property": ["r²SCAN relaxation in a fixed cell, with its SCF unconverged, 9 runs (28 atoms, 192 k-points, spin-polarised): 14 to 19 min each on 16 vCPUs (AMD EPYC), summing to 2.6 h.", "r²SCAN relaxation in a fixed cell, 9 runs (28 atoms, 192 k-points, spin-polarised): from 65 min (3 steps) to 3.2 h (6 steps) on 32 vCPUs (Intel Xeon), summing to 20 h.", "Together these used 669 vCPU-hours."]}}